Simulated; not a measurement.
{"formula": "MgGa", "space_group": "P4/mmm", "property": "plasma frequency and Fermi velocity", "method": {"name": "r²SCAN", "program": "The DFT code and BoltzTraP2 26.3.1", "known_error": "In our tests on 28 metals, its plasma frequencies missed the measured ones by 13% in the median and were mostly too high, most of all in the magnets Fe and FeSn, at 1.7 and 2.6 times the measured."}, "notes": ["BoltzTraP2 interpolated the bands from 468 irreducible k-points. The sums over the Fermi surface are at 300 K, without spin–orbit coupling. The plasma frequency is Drude's, unscreened. All electrons are taken to have one mean free path λ, which isn't calculated. Correlations that make electrons heavier are left out."], "caution": "The crystal's structure or ground state is in some doubt; see the notes after the results.", "values": {"plasma_frequency_eV": 9.65, "rms_fermi_velocity_1e5_m_per_s": 14.5, "resistivity_times_mean_free_path_1e-16_ohm_m2": 7.98, "lowest_plasma_frequency_eV": 9.21, "highest_plasma_frequency_eV": 9.86, "resistivity_times_mean_free_path_along_best_axis_1e-16_ohm_m2": 7.8, "resistivity_times_mean_free_path_along_worst_axis_1e-16_ohm_m2": 8.38}, "structure": {"cell": {"a": 3.012, "c": 4.056}, "sites": [["Mg", "1a", 0, 0, 0], ["Ga", "1d", 0.5, 0.5, 0.5]], "relaxed_in": "r²SCAN", "starting_structure": "a calculated one from the Materials Project"}, "ground_state": {"method": "r²SCAN", "program": "dft", "energy_above_hull_meV_per_atom": 46, "magnetic_order": "none"}, "notes_on_the_results": {"notes": ["The plasma frequency is 9.86 eV in the ab plane and 9.21 along c, with a root mean square of 9.65. On their own k-mesh, these sums have 0.31 states per eV and atom at the Fermi level.", "The resistivity times λ is 7.80 × 10⁻¹⁶ Ω m² in the ab plane and 8.38 along c, with a harmonic mean of 7.98.", "The remaining notes are on the crystal's structure and ground state.", "The crystal lies 46 meV per atom above another structure of this formula, one built by analogy with a form of CaGa, in space group Cmcm.", "Another structure of this formula, one from the Materials Project in space group I4_1/a, lies 38 meV per atom below the crystal."]}, "run_times": {"this_property": ["r²SCAN single point with band energies, 3 runs (2 atoms, 1,134 k-points): from 6 s (bands at 189 k-points) to 9 s (bands at 320 k-points) on 4 vCPUs (Intel Xeon), summing to 22 s.", "BoltzTraP2, band interpolation and Boltzmann transport, 2 runs (2 atoms, 3 bands): 6 s (189 irreducible k-points) and 6 s (468 irreducible k-points) on 4 vCPUs (AMD EPYC).", "Together these used 2.3 vCPU-minutes."]}}